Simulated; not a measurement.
{"what": "One Ar atom of 15 eV hits bare Cu(111), along the normal, as an ion from a plasma would", "aimed_at": "a point 0.1 Å from the highest Cu atom", "series": "Other records change one of the energy, the projectile, the angle, the aim and the surface.", "method": "Born–Oppenheimer dynamics on r²SCAN forces from plane-wave PAW DFT in VASP, at a cutoff of 400 eV, with the PAW files Cu and Ar_GW, the Γ point, Gaussian smearing of 0.2 eV and no dipole correction. Our script moved the atoms by velocity Verlet, with a varying time step. The slab was relaxed in r²SCAN, to forces of 0.03 eV/Å, and starts at rest, with no thermal or zero-point motion. The Ar arrives as a neutral atom with 15 eV far from the surface, and stands for an ion that has been neutralised on its way in. The atoms at the slab's back are on weak springs, with friction and a mass of at least 16 daltons, so that they take up the shock as a deep solid would. Atoms over 5.2 Å to the side of the first contact have a weaker friction, which takes up what would have spread sideways, unless the projectile has touched them or they're off their sites. Spin-polarised states are tried as atoms come loose, but only for H and for those with two or more unpaired electrons when free, and not always for fast ones, which can be taken out from 1 Å beyond a bond's length. If a trial's state is lower, and the atom or group that gains the moment is loose, that gets the difference back as motion, having been pulled back by too high a state. Otherwise the difference is lost. Whatever comes clear of the slab is taken out of the cell, and its energy is corrected for the rest of its way by calculating it and the slab apart. The run ends 60 fs after the last atom had 1 eV or was on its way out, or at a limit of time or steps. It goes on for up to 510 fs after the hardest collision while a halogen, or a projectile heavier than He, is driven in and most of the energy is potential, since it may then rebound. If a bond has changed, an atom other than H is over 2 Å from its place, or the slab has gained or lost an atom, it's then relaxed with its back held, which is a sudden quench.", "surface": "The slab was cut from the bulk crystal, with 5 atomic layers. The lowest 2 are held at the bulk's places. For this impact it was repeated sideways, to 2.58 times the area. The cell is Cu₁₅₅, over 170 Å², and 8.2 Å thick. Here only 31 atoms count as its back, and the rest are free.", "known_errors": "This is one trajectory, and no yield or mean. The first collision changes smoothly with the aim and the energy, but what leaves and what damage stays can change wholly with a shift of a few tenths of an Å, as a real surface's vibrations would bring. The surface is undamaged, where one under a plasma is soon disordered. The electrons stay in their ground state, so an ion's neutralisation energy and any heating of the electrons are left out. The usual cells' sizes and frictions were tested with the learned potential NEP89 and a ZBL repulsion, on 780 impacts of Ar at 25 to 75 eV on 13 surfaces, against cells of about 800 to 1,500 atoms, which for the amorphous ones were wider but no deeper. The projectile's fate was the same in 97%, and the energy that it kept differed by a mean 0.4% of the impact's. Where either cell lost an atom off its top, both lost as many in about 70%. The counts of broken bonds differed by 28% of their mean. In r²SCAN this method passed our check against measured scattering and trapping of noble gases on Pt and W, which doesn't test damage or sputtering. For Xe of 4 to 14 eV on Pt(111), the 89 of 96 trajectories that left at the measured angles lost a mean 47% of their energy, against 53% measured at 800 K (Rettner, Barker and Bethune, Phys. Rev. Lett. 67, 2183 (1991), read off a later replot). Their mean error was 11% of the loss, and 34% of its larger changes, of which 94% had the right sign. That met the mark that we had set beforehand. Of He atoms of 8, 15 and 25 eV on W(100), in a narrower cell of 64 atoms with the c(2×2) reconstruction, 0 of 32, 4 of 32, 9 of 32 weren't reflected, which a thin slab and a short run overstate, against 1%, 6%, 20% measured (van Gorkum and Kornelsen, Radiat. Eff. 52, 25 (1980)). That met the mark that we had set beforehand.", "depths": "Depths count down from the host's top, which is the highest atom of its own elements in the slab at rest, outside any loose molecule, and are negative above that. Bonds are judged by distance.", "first_atoms_near_the_line_of_flight_in_r²SCAN": [{"atom": "Cu", "depth_Å": 0.0, "off_the_line_by_Å": 0.1, "bonded_to": "9 Cu", "its_shortest_bond_Å": 2.51, "Bader_charge_e": -0.03}, {"atom": "Cu", "depth_Å": 2.08, "off_the_line_by_Å": 1.36, "bonded_to": "12 Cu", "its_shortest_bond_Å": 2.52, "Bader_charge_e": 0.03}, {"atom": "Cu", "depth_Å": 2.08, "off_the_line_by_Å": 1.47, "bonded_to": "12 Cu", "its_shortest_bond_Å": 2.52, "Bader_charge_e": 0.03}, {"atom": "Cu", "depth_Å": 2.08, "off_the_line_by_Å": 1.53, "bonded_to": "12 Cu", "its_shortest_bond_Å": 2.51, "Bader_charge_e": 0.03}], "outcome_in_r²SCAN": "The Ar is reflected, and keeps 2.47 eV (16.5% of its energy). Nothing else leaves within 193 fs. No bond is left broken or new.", "the_trajectory_in_r²SCAN": {"fs": 193, "steps": 60, "the_projectile's_greatest_depth_Å": -1.34, "its_closest_approaches_Å": {"Cu": 1.5}, "what_came_clear": [{"what": "Ar", "through": "the top", "clear_after_fs": 117, "kinetic_energy_far_away_eV": 2.47, "degrees_from_the_normal": 11, "turned_by_degrees": 169, "cost_of_the_rest_of_its_way_when_taken_out_eV": 0.03}], "greatest_kinetic_energy_of_one_of_the_slab's_atoms_eV": {"Cu": {"in_the_trajectory": 10.04, "from_a_head-on_collision_of_two_free_atoms": 14.22}}, "where_the_energy_is_at_the_end_eV": {"the_motion_of_all_that_left": 2.47, "the_motion_of_all_that_stayed": 5.34, "potential_energy": 4.51, "taken_up_by_friction": 2.5, "lost_by_the_total's_error": 0.18}, "some_steps": {"columns": ["fs", "the projectile's depth, Å", "its kinetic energy, eV", "its nearest atom, Å", "the slab's kinetic energy, eV", "the potential energy, eV"], "rows": [[1.3, -3.99, 15.02, "Cu 3.99", 0.0, -0.03], [8.9, -3.34, 14.99, "Cu 3.34", 0.0, -0.02], [16.6, -2.69, 14.78, "Cu 2.69", 0.0, 0.14], [24.4, -2.04, 13.63, "Cu 2.05", 0.01, 1.25], [35.1, -1.37, 1.26, "Cu 1.50", 3.7, 10.06], [60.2, -1.88, 2.13, "Cu 3.02", 5.89, 6.96], [79.2, -2.5, 2.44, "Cu 3.42", 6.15, 6.34], [98.0, -3.14, 2.5, "Cu 3.90", 5.92, 6.46], [116.7, -3.78, 2.5, "Cu 4.42", 4.71, 7.65], [157.0, null, null, null, 3.46, 7.8]]}}, "the_hardest_collision": {"about": "The step with the greatest force on the projectile, before anything had left. Its potential energy counts from the slab at rest and the projectile far away, and is a single point in each method on r²SCAN's structures. ", "fs": 35.1, "depth_Å": -1.37, "nearest_atom": "Cu", "distance_Å": 1.5, "r²SCAN_force_eV_per_Å": 40.7, "the_projectile's_kinetic_energy_eV": 1.26, "potential_energy_eV": {"r²SCAN": 10.05, "r²SCAN+rVV10": 9.85, "PBEsol": 9.57, "RPBE": 10.97}, "the_methods'_spread": "1.40 eV, which is 9% of the impact's energy"}, "tests": [{"test": "The whole impact again in PBEsol, on the slab relaxed in that at the same lattice", "outcome": "The Ar is reflected, and keeps 2.32 eV (15.5% of its energy). Nothing else leaves within 192 fs. No bond is left broken or new.", "the_projectile's_greatest_depth_Å": -1.34, "the_fastest_recoil_eV": 10.23}, {"test": "The whole impact again in RPBE, on the slab relaxed in that at the same lattice", "outcome": "The Ar is reflected, and keeps 2.67 eV (17.8% of its energy). Nothing else leaves within 209 fs. No bond is left broken or new.", "the_projectile's_greatest_depth_Å": -1.34, "the_fastest_recoil_eV": 9.93}], "starting_structure": {"about": "36 atoms at and beneath the first contact, relaxed in r²SCAN. All places are in Cartesian Å, with x and y from the aim, and z from the host's top. The line of flight crosses x = y = 0 at z = 0.00.", "cell": [[13.081, 5.035, 0.0], [-10.901, 8.811, 0.0], [0.0, 0.0, 22.2]], "atoms": ["Cu -0.09 -0.03 0.00", "Cu 2.09 1.22 0.00", "Cu 2.09 -1.29 0.00", "Cu -0.09 2.49 0.00", "Cu -0.09 -2.56 0.00", "Cu -2.28 1.22 0.00", "Cu -2.27 -1.29 0.00", "Cu 4.27 -0.04 0.00", "Cu 2.09 3.74 0.00", "Cu 2.09 -3.81 0.00", "Cu -2.27 3.74 0.00", "Cu -2.28 -3.81 0.00", "Cu -4.45 -0.04 0.00", "Cu 4.27 2.48 0.00", "Cu 4.28 -2.56 0.00", "Cu -0.09 5.00 0.00", "Cu -0.09 -5.07 0.00", "Cu -4.45 2.49 0.00", "Cu 1.36 -0.03 -2.08", "Cu -0.82 1.22 -2.08", "Cu -0.82 -1.29 -2.08", "Cu 1.36 2.49 -2.08", "Cu 1.37 -2.55 -2.08", "Cu -3.00 -0.03 -2.08", "Cu 3.55 1.23 -2.08", "Cu 3.54 -1.29 -2.08", "Cu -0.82 3.75 -2.08", "Cu -0.81 -3.81 -2.08", "Cu -3.00 2.49 -2.08", "Cu -3.00 -2.55 -2.08", "Cu 0.64 1.23 -4.15", "Cu 0.64 -1.29 -4.16", "Cu -1.54 -0.03 -4.16", "Cu 2.82 -0.04 -4.15", "Cu -1.55 2.49 -4.16", "Cu -1.55 -2.55 -4.15"]}, "run_times": ["r²SCAN relaxation in VASP (155 atoms): 2,697 s on 32 vCPUs (Intel Xeon).", "single points of a free atom or molecule in VASP, in several spin states (r²SCAN) (1 atoms): 32 s on 16 vCPUs (AMD EPYC).", "a leg of a r²SCAN trajectory in VASP, 2 runs (156 atoms): 1,046 to 12,143 s each on 32 vCPUs (AMD EPYC, Intel Xeon).", "single points in VASP (r²SCAN, r²SCAN+rVV10, PBEsol, RPBE), 2 runs (155 to 156 atoms): 1,386 to 1,475 s each on 32 vCPUs (AMD EPYC).", "single points of a free atom or molecule in VASP, in several spin states (r²SCAN, r²SCAN+rVV10, PBEsol, RPBE) (1 atoms): 54 s on 16 vCPUs (AMD EPYC).", "r²SCAN single point in VASP, with Bader's charges by critic2 (155 atoms): 992 s on 32 vCPUs (Intel Xeon).", "PBEsol relaxation in VASP (155 atoms): 2,630 s on 32 vCPUs (AMD EPYC).", "single points of a free atom or molecule in VASP, in several spin states (PBEsol) (1 atoms): 13 s on 16 vCPUs (AMD EPYC).", "a leg of a PBEsol trajectory in VASP (156 atoms): 10,028 s on 32 vCPUs (AMD EPYC).", "RPBE relaxation in VASP (155 atoms): 4,296 s on 32 vCPUs (AMD EPYC).", "single points of a free atom or molecule in VASP, in several spin states (RPBE) (1 atoms): 24 s on 16 vCPUs (AMD EPYC).", "a leg of a RPBE trajectory in VASP (156 atoms): 8,523 s on 32 vCPUs (Intel Xeon)."]}